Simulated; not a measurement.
{"material": "amorphous B₂Hf₂O₇ on InAs", "family": "amorphous insulators on silicon, germanium and other cubic channels", "design": {"channel": "InAs", "host": "B", "guest": "Hf", "share": 0.5, "nitrogen": 0}, "what": "one periodic stack of amorphous B₂Hf₂O₇ and InAs(001), with two interfaces", "formula": "Hf30In48As40B30O117", "method": "A stack is periodic, with two abrupt interfaces on InAs(001), and has no native oxide, interlayer, hydrogen or fixed charge. Both of the channel's faces end in In. The insulator has just enough extra anions to take the electrons of the faces' cut bonds. The insulator was melted and quenched between the faces by the learned potential PET-MAD, with every mass set to 25 u, under restraints that keep the channel whole, its back bonds free of anions, the anions apart and the film unpolarised. Then r²SCAN relaxed it for up to about eight steps at one k-point, with the channel's inner planes held, and lined up the two sides by the potentials at their atoms. The insulator's edges are medians over 6 cells of the glass alone, which PET-MAD quenched and r²SCAN relaxed. They are from PBE0 with 1/ε∞ of exact exchange, in one snapshot of PET-MAD's zero-point and 300 K vibrations. The channel's edges are HSE06's at r²SCAN's lattice, with the valence edge raised as spin–orbit coupling raises r²SCAN's. The code is our DFT code, but for the channel's lattice and spin–orbit shift and the glass's ε∞, which are VASP's.", "check_against_measurements": {"summary": "This method failed its check, against internal photoemission from one group on 12 channels and photoemission from seven groups on silicon. Between channels, a change in the insulator's conduction edge over the channel's valence edge was 0.68 eV off (root mean square), where 0.5 was allowed and predicting no change gives 0.70. A change of insulator was 0.69 eV off for electrons, against 0.64, and 0.87 for holes, against 0.92. Without silica, both were about twice as far off as predicting no change. Against internal photoemission, the conduction edges of insulators other than silica lay 0.5 eV too low on silicon, on average, and 0.5 eV too high on germanium. Barriers for holes were 0.7 eV too high on average, and Al₂O₃'s and HfO₂'s on silicon 0.9 to 2.3 eV too high. Nine of the alloy channels weren't compared, SiGe among them. The channel's gap, which the barrier for electrons subtracts, is unchecked, as are the density, the permittivity and the bonds.", "properties": {}}, "caveats": ["The potential feels no long-range field, and it sets where the ions near the interface end up, and so the interface's dipole. Melting eight pairs again in r²SCAN moved their mean barriers by up to 0.7 eV, and the standard errors leave that out.", "A stack has a gap if r²SCAN gives it over 0.3 eV at its one k-point. The others are averaged in, and the mean is unsound if they are the majority.", "By our own rule, a cell is partly crystallised if its cations' strongest Bragg peak is over half a perfect crystal's. Glassy ones have 0.15 to 0.4 of it, and some lie between.", "The hybrid's gaps of these glasses can miss those of real films by about 2 eV either way. Silica's is 9.9 eV against a measured 8.9 (Afanas'ev and Stesmans, 2000)."], "this_stack": {"electron_barrier_ev": 4.332, "hole_barrier_ev": 2.755, "r2scan_gap_at_one_k_point_ev": 1.219}, "mean_of_all_stacks": {"electron_barrier_ev": 4.048, "hole_barrier_ev": 3.04, "percent_with_a_gap": 100.0}, "partly_crystallised": false, "strongest_bragg_peak_of_the_cations": 0.177, "mean_atom_of_the_channel_faces": {"bonds_to_insulator_anions": 2.438, "bonds_to_insulator_cations": 0.062, "bonds_along_the_face": 0.0, "share_with_under_four_bonds": 0.0}, "largest_force_left_ev_angstrom": 0.135, "quench_ps": 13.8, "structure_from_learned_potential": {"lattice_angstrom": [[12.219, 0.0, 0.0], [0.0, 12.219, 0.0], [0.0, 0.0, 34.6]], "sites_fractional": [["In", 0.0039, 0.0527, 0.4477], ["In", 0.2392, 0.2279, 0.4555], ["In", 0.01, 0.4945, 0.4224], ["In", 0.2085, 0.7237, 0.4407], ["In", 0.5222, 0.0047, 0.4395], ["In", 0.7791, 0.2925, 0.4306], ["In", 0.4999, 0.5454, 0.4522], ["In", 0.7856, 0.7701, 0.4422], ["As", 0.1492, 0.3554, 0.3954], ["As", 0.3785, 0.1315, 0.4037], ["As", 0.1124, 0.888, 0.4042], ["As", 0.3746, 0.6409, 0.3993], ["As", 0.6106, 0.3977, 0.401], ["As", 0.8825, 0.1401, 0.392], ["As", 0.6419, 0.8769, 0.3964], ["As", 0.8791, 0.634, 0.391], ["In", 0.0112, 0.258, 0.3498], ["In", 0.252, 0.0018, 0.3572], ["In", 0.008, 0.7608, 0.3521], ["In", 0.2579, 0.5027, 0.3542], ["In", 0.4992, 0.2561, 0.3557], ["In", 0.7555, 0.0068, 0.3516], ["In", 0.506, 0.7557, 0.3533], ["In", 0.7473, 0.5032, 0.3531], ["As", 0.125, 0.125, 0.309], ["As", 0.375, 0.375, 0.309], ["As", 0.125, 0.625, 0.309], ["As", 0.375, 0.875, 0.309], ["As", 0.625, 0.125, 0.309], ["As", 0.875, 0.375, 0.309], ["As", 0.625, 0.625, 0.309], ["As", 0.875, 0.875, 0.309], ["In", 0.0, 0.0, 0.2649], ["In", 0.25, 0.25, 0.2649], ["In", 0.0, 0.5, 0.2649], ["In", 0.25, 0.75, 0.2649], ["In", 0.5, 0.0, 0.2649], ["In", 0.75, 0.25, 0.2649], ["In", 0.5, 0.5, 0.2649], ["In", 0.75, 0.75, 0.2649], ["As", 0.125, 0.375, 0.2207], ["As", 0.375, 0.125, 0.2207], ["As", 0.125, 0.875, 0.2207], ["As", 0.375, 0.625, 0.2207], ["As", 0.625, 0.375, 0.2207], ["As", 0.875, 0.125, 0.2207], ["As", 0.625, 0.875, 0.2207], ["As", 0.875, 0.625, 0.2207], ["In", 0.0, 0.25, 0.1766], ["In", 0.25, 0.0, 0.1766], ["In", 0.0, 0.75, 0.1766], ["In", 0.25, 0.5, 0.1766], ["In", 0.5, 0.25, 0.1766], ["In", 0.75, 0.0, 0.1766], ["In", 0.5, 0.75, 0.1766], ["In", 0.75, 0.5, 0.1766], ["As", 0.125, 0.125, 0.1324], ["As", 0.375, 0.375, 0.1324], ["As", 0.125, 0.625, 0.1324], ["As", 0.375, 0.875, 0.1324], ["As", 0.625, 0.125, 0.1324], ["As", 0.875, 0.375, 0.1324], ["As", 0.625, 0.625, 0.1324], ["As", 0.875, 0.875, 0.1324], ["In", 0.9953, 0.0025, 0.0879], ["In", 0.2471, 0.2521, 0.0887], ["In", 0.0042, 0.4973, 0.0894], ["In", 0.2527, 0.751, 0.0885], ["In", 0.5023, 0.9955, 0.0885], ["In", 0.7514, 0.2473, 0.0876], ["In", 0.5078, 0.4943, 0.0905], ["In", 0.7442, 0.7568, 0.0874], ["As", 0.1115, 0.3628, 0.0435], ["As", 0.3824, 0.132, 0.0464], ["As", 0.1273, 0.8815, 0.0453], ["As", 0.3843, 0.6194, 0.0489], ["As", 0.6267, 0.3742, 0.044], ["As", 0.866, 0.1184, 0.0398], ["As", 0.616, 0.8726, 0.0392], ["As", 0.8804, 0.6292, 0.0476], ["In", 0.9837, 0.2433, 0.9936], ["In", 0.2358, 0.0298, 0.0067], ["In", 0.0243, 0.731, 0.0052], ["In", 0.2514, 0.4917, 0.0112], ["In", 0.4917, 0.2595, 0.999], ["In", 0.7146, 0.0256, 0.9951], ["In", 0.4962, 0.7294, 0.9966], ["In", 0.7692, 0.4895, 0.0061], ["O", 0.5296, 0.8773, 0.5378], ["Hf", 0.5089, 0.6016, 0.8917], ["Hf", 0.4068, 0.0628, 0.9103], ["B", 0.0403, 0.8633, 0.9223], ["O", 0.6191, 0.0735, 0.5412], ["O", 0.549, 0.0088, 0.8839], ["O", 0.7314, 0.496, 0.5476], ["Hf", 0.4978, 0.7893, 0.5927], ["O", 0.1918, 0.0419, 0.6176], ["O", 0.6136, 0.8367, 0.699], ["Hf", 0.6249, 0.2154, 0.5067], ["Hf", 0.3547, 0.0585, 0.5974], ["O", 0.4444, 0.3245, 0.6906], ["B", 0.1471, 0.7398, 0.527], ["O", 0.0621, 0.5977, 0.6081], ["O", 0.9344, 0.8907, 0.5658], ["O", 0.8248, 0.1181, 0.7367], ["O", 0.2837, 0.0321, 0.9487], ["O", 0.6584, 0.6634, 0.458], ["O", 0.4309, 0.9608, 0.4855], ["B", 0.6466, 0.7297, 0.7075], ["B", 0.6572, 0.929, 0.717], ["O", 0.8867, 0.8569, 0.8149], ["O", 0.5724, 0.6477, 0.711], ["O", 0.9155, 0.3333, 0.5421], ["O", 0.0501, 0.45, 0.5182], ["O", 0.3916, 0.9378, 0.714], ["O", 0.0356, 0.7021, 0.5252], ["B", 0.3276, 0.4493, 0.857], ["O", 0.6617, 0.1902, 0.9058], ["Hf", 0.7642, 0.1682, 0.6875], ["O", 0.5486, 0.6114, 0.5078], ["Hf", 0.1146, 0.1682, 0.5822], ["B", 0.019, 0.3704, 0.5432], ["O", 0.0641, 0.4213, 0.9109], ["B", 0.919, 0.1698, 0.9022], ["O", 0.7163, 0.8881, 0.8682], ["B", 0.1562, 0.7731, 0.8156], ["Hf", 0.2109, 0.6753, 0.941], ["B", 0.9136, 0.9968, 0.5711], ["O", 0.6435, 0.5631, 0.8664], ["B", 0.5943, 0.1464, 0.5758], ["O", 0.8777, 0.6881, 0.5928], ["O", 0.6505, 0.1819, 0.9764], ["B", 0.7515, 0.0672, 0.611], ["O", 0.983, 0.9452, 0.7667], ["Hf", 0.48, 0.9998, 0.6732], ["O", 0.9855, 0.0798, 0.5699], ["O", 0.1736, 0.8261, 0.7208], ["O", 0.8788, 0.3849, 0.9732], ["O", 0.4739, 0.2498, 0.5007], ["Hf", 0.3816, 0.2926, 0.5481], ["O", 0.6436, 0.1001, 0.61], ["O", 0.9312, 0.2425, 0.8706], ["O", 0.0907, 0.3346, 0.5723], ["O", 0.249, 0.5257, 0.5575], ["O", 0.8817, 0.6103, 0.9396], ["O", 0.3334, 0.7857, 0.9748], ["B", 0.0347, 0.2346, 0.8548], ["O", 0.6293, 0.2567, 0.6878], ["Hf", 0.028, 0.7692, 0.5894], ["O", 0.8969, 0.8335, 0.7052], ["Hf", 0.7118, 0.0591, 0.8738], ["O", 0.7817, 0.3238, 0.6179], ["O", 0.1332, 0.1529, 0.9832], ["O", 0.3016, 0.1206, 0.8146], ["O", 0.3876, 0.5554, 0.6168], ["O", 0.7525, 0.7018, 0.7109], ["O", 0.7972, 0.4575, 0.8845], ["O", 0.9516, 0.414, 0.6329], ["O", 0.7463, 0.5412, 0.6207], ["Hf", 0.162, 0.4647, 0.604], ["B", 0.4026, 0.4683, 0.9535], ["O", 0.8547, 0.0819, 0.9013], ["Hf", 0.0497, 0.8857, 0.6926], ["O", 0.3456, 0.9284, 0.799], ["O", 0.5285, 0.7121, 0.9376], ["O", 0.6997, 0.7352, 0.5211], ["O", 0.8581, 0.0766, 0.4798], ["O", 0.0951, 0.0362, 0.6798], ["Hf", 0.3126, 0.833, 0.7464], ["B", 0.4609, 0.6445, 0.7104], ["Hf", 0.6867, 0.9126, 0.5426], ["O", 0.3864, 0.7234, 0.5614], ["O", 0.6328, 0.0261, 0.6982], ["B", 0.8707, 0.3372, 0.642], ["O", 0.097, 0.1933, 0.638], ["O", 0.0823, 0.7854, 0.9488], ["O", 0.3721, 0.5246, 0.4945], ["O", 0.2611, 0.3367, 0.5035], ["O", 0.0551, 0.8279, 0.6405], ["B", 0.4152, 0.6258, 0.6458], ["B", 0.1299, 0.0901, 0.6483], ["O", 0.9603, 0.8306, 0.8984], ["O", 0.0786, 0.9666, 0.9242], ["O", 0.3527, 0.365, 0.8333], ["O", 0.4757, 0.1672, 0.5783], ["O", 0.4842, 0.7587, 0.8659], ["Hf", 0.4267, 0.5714, 0.5518], ["O", 0.9853, 0.1926, 0.934], ["O", 0.732, 0.9281, 0.4855], ["Hf", 0.5978, 0.8522, 0.9099], ["B", 0.7743, 0.654, 0.9426], ["B", 0.9809, 0.8609, 0.7925], ["Hf", 0.9071, 0.5699, 0.6339], ["O", 0.2342, 0.4175, 0.8798], ["O", 0.8097, 0.0702, 0.6433], ["O", 0.4925, 0.4142, 0.5614], ["O", 0.0892, 0.299, 0.8296], ["O", 0.1534, 0.5886, 0.8982], ["O", 0.1404, 0.565, 0.453], ["O", 0.7064, 0.9208, 0.7516], ["B", 0.6072, 0.1834, 0.9388], ["O", 0.646, 0.2527, 0.5638], ["O", 0.3045, 0.7897, 0.9091], ["O", 0.3848, 0.3886, 0.9816], ["O", 0.7243, 0.3331, 0.4887], ["Hf", 0.2115, 0.4988, 0.5013], ["O", 0.9168, 0.651, 0.6823], ["B", 0.4376, 0.9367, 0.5233], ["Hf", 0.8237, 0.0057, 0.7755], ["O", 0.7433, 0.7358, 0.9175], ["O", 0.2905, 0.1802, 0.8965], ["O", 0.1413, 0.6155, 0.9897], ["Hf", 0.3693, 0.4119, 0.6496], ["Hf", 0.9116, 0.4587, 0.9232], ["O", 0.393, 0.1135, 0.6519], ["O", 0.2673, 0.1678, 0.5614], ["O", 0.7067, 0.6098, 0.9696], ["B", 0.5457, 0.317, 0.6743], ["O", 0.5653, 0.6284, 0.5845], ["O", 0.6774, 0.9479, 0.9454], ["B", 0.363, 0.8312, 0.9401], ["Hf", 0.1448, 0.1107, 0.926], ["O", 0.3642, 0.9643, 0.5504], ["O", 0.9275, 0.7797, 0.4748], ["O", 0.6683, 0.102, 0.4635], ["O", 0.3787, 0.5461, 0.8624], ["O", 0.7979, 0.0206, 0.5767], ["O", 0.8732, 0.2816, 0.6757], ["B", 0.7585, 0.0346, 0.4751], ["O", 0.3081, 0.3497, 0.6006], ["O", 0.3343, 0.9799, 0.8619], ["O", 0.398, 0.7017, 0.7346], ["B", 0.7546, 0.5479, 0.8661], ["O", 0.2145, 0.455, 0.6565], ["O", 0.1689, 0.8018, 0.8531], ["O", 0.3203, 0.5487, 0.9537], ["B", 0.1498, 0.4778, 0.8959], ["O", 0.4895, 0.4766, 0.9305], ["O", 0.1022, 0.1521, 0.8698], ["O", 0.4613, 0.9349, 0.6205], ["O", 0.4447, 0.9068, 0.9353], ["O", 0.4139, 0.5731, 0.6823], ["B", 0.856, 0.7322, 0.6992], ["O", 0.8234, 0.6268, 0.852], ["O", 0.4915, 0.1796, 0.9406], ["O", 0.5521, 0.3793, 0.6393], ["B", 0.6359, 0.6729, 0.4963], ["Hf", 0.6587, 0.4036, 0.5941], ["O", 0.8941, 0.4047, 0.4527], ["O", 0.1165, 0.1366, 0.4775], ["Hf", 0.724, 0.6515, 0.5744], ["Hf", 0.2425, 0.2463, 0.8452], ["O", 0.8848, 0.6026, 0.5003], ["O", 0.6728, 0.8147, 0.5897], ["O", 0.1663, 0.7925, 0.5603], ["B", 0.3272, 0.0172, 0.823], ["O", 0.4444, 0.7302, 0.6442], ["Hf", 0.3352, 0.8135, 0.8482], ["O", 0.2563, 0.7429, 0.7985], ["O", 0.7587, 0.079, 0.8208], ["Hf", 0.8405, 0.7825, 0.8664], ["B", 0.9477, 0.6944, 0.4986], ["O", 0.2214, 0.7076, 0.5003], ["Hf", 0.8462, 0.4435, 0.5075], ["O", 0.0616, 0.7828, 0.7951]]}, "structure_after_r2scan": {"lattice_angstrom": [[12.219, 0.0, 0.0], [0.0, 12.219, 0.0], [0.0, 0.0, 34.6]], "sites_fractional": [["In", 0.0019, 0.0319, 0.4456], ["In", 0.241, 0.2003, 0.454], ["In", 0.005, 0.4881, 0.4282], ["In", 0.1958, 0.7144, 0.4446], ["In", 0.5171, 0.9791, 0.441], ["In", 0.7658, 0.2795, 0.4283], ["In", 0.4834, 0.5332, 0.4517], ["In", 0.782, 0.7481, 0.4464], ["As", 0.1461, 0.3512, 0.3987], ["As", 0.3806, 0.1144, 0.403], ["As", 0.1103, 0.8774, 0.4024], ["As", 0.3626, 0.6377, 0.4007], ["As", 0.602, 0.3926, 0.4004], ["As", 0.8787, 0.1311, 0.3922], ["As", 0.6418, 0.8603, 0.3967], ["As", 0.8776, 0.6244, 0.3925], ["In", 0.0078, 0.2554, 0.3516], ["In", 0.2473, 0.9951, 0.3566], ["In", 0.0014, 0.7542, 0.3524], ["In", 0.2516, 0.4973, 0.3554], ["In", 0.4958, 0.2502, 0.3557], ["In", 0.7485, 0.9995, 0.3527], ["In", 0.4996, 0.7493, 0.3543], ["In", 0.7433, 0.4985, 0.3537], ["As", 0.125, 0.125, 0.309], ["As", 0.375, 0.375, 0.309], ["As", 0.125, 0.625, 0.309], ["As", 0.375, 0.875, 0.309], ["As", 0.625, 0.125, 0.309], ["As", 0.875, 0.375, 0.309], ["As", 0.625, 0.625, 0.309], ["As", 0.875, 0.875, 0.309], ["In", 0.0, 0.0, 0.2649], ["In", 0.25, 0.25, 0.2649], ["In", 0.0, 0.5, 0.2649], ["In", 0.25, 0.75, 0.2649], ["In", 0.5, 0.0, 0.2649], ["In", 0.75, 0.25, 0.2649], ["In", 0.5, 0.5, 0.2649], ["In", 0.75, 0.75, 0.2649], ["As", 0.125, 0.375, 0.2207], ["As", 0.375, 0.125, 0.2207], ["As", 0.125, 0.875, 0.2207], ["As", 0.375, 0.625, 0.2207], ["As", 0.625, 0.375, 0.2207], ["As", 0.875, 0.125, 0.2207], ["As", 0.625, 0.875, 0.2207], ["As", 0.875, 0.625, 0.2207], ["In", 0.0, 0.25, 0.1766], ["In", 0.25, 0.0, 0.1766], ["In", 0.0, 0.75, 0.1766], ["In", 0.25, 0.5, 0.1766], ["In", 0.5, 0.25, 0.1766], ["In", 0.75, 0.0, 0.1766], ["In", 0.5, 0.75, 0.1766], ["In", 0.75, 0.5, 0.1766], ["As", 0.125, 0.125, 0.1324], ["As", 0.375, 0.375, 0.1324], ["As", 0.125, 0.625, 0.1324], ["As", 0.375, 0.875, 0.1324], ["As", 0.625, 0.125, 0.1324], ["As", 0.875, 0.375, 0.1324], ["As", 0.625, 0.625, 0.1324], ["As", 0.875, 0.875, 0.1324], ["In", 0.9949, 0.0024, 0.0878], ["In", 0.2482, 0.2504, 0.0886], ["In", 0.0037, 0.4966, 0.0887], ["In", 0.2573, 0.7478, 0.0882], ["In", 0.5048, 0.9929, 0.0877], ["In", 0.751, 0.2468, 0.0864], ["In", 0.5111, 0.4917, 0.0895], ["In", 0.7452, 0.7548, 0.0864], ["As", 0.1119, 0.3607, 0.043], ["As", 0.3848, 0.1317, 0.046], ["As", 0.1319, 0.8825, 0.0464], ["As", 0.3906, 0.6185, 0.0472], ["As", 0.6322, 0.376, 0.0411], ["As", 0.8613, 0.112, 0.0393], ["As", 0.6149, 0.8673, 0.0376], ["As", 0.878, 0.6236, 0.0451], ["In", 0.9808, 0.2404, 0.9954], ["In", 0.2382, 0.0297, 0.0064], ["In", 0.0288, 0.7304, 0.0088], ["In", 0.2555, 0.4883, 0.0119], ["In", 0.4933, 0.2585, 0.9985], ["In", 0.71, 0.0185, 0.9922], ["In", 0.5144, 0.7102, 0.993], ["In", 0.7733, 0.4893, 0.9985], ["O", 0.537, 0.8336, 0.5282], ["Hf", 0.4935, 0.5967, 0.8869], ["Hf", 0.3956, 0.06, 0.9084], ["B", 0.0294, 0.8501, 0.9236], ["O", 0.6166, 0.0333, 0.542], ["O", 0.5372, 0.0057, 0.881], ["O", 0.7249, 0.4649, 0.5478], ["Hf", 0.4738, 0.7692, 0.5874], ["O", 0.1886, 0.0146, 0.6192], ["O", 0.6013, 0.8172, 0.7006], ["Hf", 0.6245, 0.1787, 0.5064], ["Hf", 0.3528, 0.0253, 0.6001], ["O", 0.4361, 0.2993, 0.6888], ["B", 0.1286, 0.7538, 0.5283], ["O", 0.0436, 0.568, 0.6086], ["O", 0.8949, 0.8466, 0.5632], ["O", 0.8187, 0.0985, 0.7363], ["O", 0.2749, 0.0243, 0.9472], ["O", 0.6429, 0.6525, 0.4579], ["O", 0.4243, 0.9517, 0.4888], ["B", 0.6255, 0.7067, 0.7078], ["B", 0.6504, 0.9075, 0.7183], ["O", 0.8845, 0.8519, 0.8159], ["O", 0.5455, 0.6305, 0.7094], ["O", 0.901, 0.2881, 0.5379], ["O", 0.0346, 0.4023, 0.513], ["O", 0.3822, 0.9139, 0.7166], ["O", 0.0364, 0.6774, 0.5276], ["B", 0.3071, 0.4401, 0.8566], ["O", 0.6549, 0.186, 0.9042], ["Hf", 0.7579, 0.146, 0.6871], ["O", 0.5438, 0.5771, 0.5073], ["Hf", 0.1119, 0.1211, 0.5769], ["B", 0.0062, 0.3199, 0.5381], ["O", 0.0361, 0.4472, 0.9059], ["B", 0.9071, 0.1608, 0.9068], ["O", 0.7051, 0.8817, 0.8659], ["B", 0.1429, 0.7604, 0.8156], ["Hf", 0.2124, 0.6754, 0.9441], ["B", 0.9016, 0.9558, 0.5698], ["O", 0.6284, 0.5612, 0.8616], ["B", 0.5911, 0.1076, 0.5757], ["O", 0.8577, 0.6566, 0.5969], ["O", 0.6407, 0.1731, 0.9742], ["B", 0.7477, 0.039, 0.6122], ["O", 0.9695, 0.9195, 0.7611], ["Hf", 0.4742, 0.971, 0.6762], ["O", 0.9881, 0.0224, 0.5664], ["O", 0.1571, 0.81, 0.7188], ["O", 0.8691, 0.363, 0.9684], ["O", 0.4738, 0.2096, 0.4996], ["Hf", 0.3794, 0.2507, 0.5476], ["O", 0.6388, 0.0677, 0.611], ["O", 0.9135, 0.2573, 0.8814], ["O", 0.0814, 0.2851, 0.5657], ["O", 0.2223, 0.484, 0.5584], ["O", 0.8165, 0.5612, 0.9384], ["O", 0.3345, 0.7804, 0.9742], ["B", 0.0115, 0.241, 0.8599], ["O", 0.6243, 0.236, 0.6867], ["Hf", 0.0094, 0.7368, 0.5918], ["O", 0.8771, 0.7979, 0.7048], ["Hf", 0.7006, 0.053, 0.8727], ["O", 0.781, 0.2895, 0.6142], ["O", 0.1302, 0.1474, 0.9829], ["O", 0.2648, 0.1129, 0.8127], ["O", 0.3776, 0.5178, 0.6139], ["O", 0.7289, 0.6707, 0.7112], ["O", 0.7812, 0.4451, 0.8708], ["O", 0.952, 0.381, 0.6267], ["O", 0.7291, 0.5036, 0.6208], ["Hf", 0.125, 0.4225, 0.6042], ["B", 0.4021, 0.4662, 0.9523], ["O", 0.8477, 0.0745, 0.8981], ["Hf", 0.0259, 0.8661, 0.6942], ["O", 0.3138, 0.9217, 0.7973], ["O", 0.5121, 0.7088, 0.9323], ["O", 0.701, 0.6957, 0.5221], ["O", 0.8587, 0.0427, 0.4782], ["O", 0.0737, 0.0132, 0.6776], ["Hf", 0.2922, 0.8119, 0.7464], ["B", 0.4342, 0.6219, 0.7077], ["Hf", 0.6922, 0.8764, 0.5435], ["O", 0.3657, 0.6882, 0.5574], ["O", 0.6292, 0.0045, 0.6991], ["B", 0.8699, 0.3032, 0.6378], ["O", 0.0782, 0.1617, 0.6313], ["O", 0.0754, 0.7777, 0.9507], ["O", 0.3529, 0.5082, 0.4946], ["O", 0.2637, 0.301, 0.5033], ["O", 0.0279, 0.8024, 0.6422], ["B", 0.399, 0.5939, 0.6422], ["B", 0.1135, 0.0636, 0.6462], ["O", 0.9455, 0.8131, 0.9018], ["O", 0.0674, 0.9539, 0.9223], ["O", 0.3302, 0.3528, 0.8338], ["O", 0.4727, 0.1282, 0.5779], ["O", 0.4673, 0.7546, 0.8622], ["Hf", 0.4151, 0.5387, 0.5517], ["O", 0.9731, 0.17, 0.9386], ["O", 0.7364, 0.8924, 0.4854], ["Hf", 0.5849, 0.8492, 0.9074], ["B", 0.7363, 0.643, 0.9425], ["B", 0.9718, 0.8437, 0.7903], ["Hf", 0.8881, 0.5361, 0.6348], ["O", 0.2099, 0.417, 0.8786], ["O", 0.8054, 0.0428, 0.6449], ["O", 0.485, 0.3783, 0.5588], ["O", 0.0598, 0.3005, 0.8325], ["O", 0.1566, 0.5961, 0.899], ["O", 0.1334, 0.5581, 0.4616], ["O", 0.6989, 0.9001, 0.7531], ["B", 0.5975, 0.1771, 0.9367], ["O", 0.6419, 0.2145, 0.5632], ["O", 0.2931, 0.795, 0.9092], ["O", 0.3867, 0.3861, 0.9803], ["O", 0.7169, 0.3017, 0.4876], ["Hf", 0.1994, 0.4551, 0.5034], ["O", 0.8922, 0.6126, 0.6835], ["B", 0.4472, 0.9037, 0.5228], ["Hf", 0.8139, 0.9894, 0.7761], ["O", 0.7243, 0.7263, 0.9164], ["O", 0.2709, 0.1719, 0.8944], ["O", 0.1454, 0.6152, 0.993], ["Hf", 0.3546, 0.3762, 0.6461], ["Hf", 0.8825, 0.4198, 0.9133], ["O", 0.3919, 0.0858, 0.6525], ["O", 0.2671, 0.1184, 0.5579], ["O", 0.6756, 0.629, 0.9762], ["B", 0.5369, 0.2908, 0.6725], ["O", 0.5467, 0.6045, 0.5819], ["O", 0.6709, 0.9486, 0.9405], ["B", 0.3581, 0.8303, 0.9401], ["Hf", 0.1321, 0.0982, 0.9265], ["O", 0.3882, 0.9123, 0.5566], ["O", 0.9309, 0.7497, 0.4756], ["O", 0.6683, 0.0658, 0.4638], ["O", 0.3632, 0.5343, 0.8604], ["O", 0.7941, 0.9981, 0.5776], ["O", 0.8708, 0.2571, 0.6732], ["B", 0.7594, 0.9997, 0.4747], ["O", 0.3029, 0.3018, 0.599], ["O", 0.324, 0.9796, 0.8595], ["O", 0.3672, 0.6773, 0.7311], ["B", 0.7391, 0.5433, 0.8593], ["O", 0.198, 0.417, 0.6525], ["O", 0.1508, 0.7988, 0.8521], ["O", 0.3194, 0.5454, 0.9533], ["B", 0.1339, 0.4895, 0.8941], ["O", 0.4875, 0.4759, 0.9283], ["O", 0.0739, 0.1527, 0.8725], ["O", 0.4498, 0.9011, 0.6254], ["O", 0.4385, 0.9074, 0.9342], ["O", 0.3939, 0.5477, 0.6795], ["B", 0.8342, 0.6976, 0.7], ["O", 0.8078, 0.6269, 0.8485], ["O", 0.4821, 0.1767, 0.9378], ["O", 0.5419, 0.3454, 0.6361], ["B", 0.6288, 0.6444, 0.4969], ["Hf", 0.6508, 0.3652, 0.5921], ["O", 0.877, 0.3939, 0.4503], ["O", 0.1097, 0.1222, 0.4757], ["Hf", 0.7057, 0.6199, 0.5764], ["Hf", 0.2161, 0.2394, 0.8446], ["O", 0.8897, 0.5722, 0.5013], ["O", 0.6547, 0.7862, 0.5897], ["O", 0.1386, 0.7969, 0.5643], ["B", 0.3006, 0.0117, 0.8208], ["O", 0.4232, 0.6986, 0.6378], ["Hf", 0.3178, 0.8121, 0.8486], ["O", 0.2446, 0.7283, 0.8], ["O", 0.7499, 0.0703, 0.8198], ["Hf", 0.8287, 0.7767, 0.8665], ["B", 0.9505, 0.6662, 0.5003], ["O", 0.1939, 0.7748, 0.4985], ["Hf", 0.8395, 0.4142, 0.5071], ["O", 0.051, 0.7648, 0.7931]]}, "definitions": "The barrier for holes is the channel's valence edge less the insulator's, and that for electrons is the insulator's conduction edge less the channel's. By our own rule, the glass's valence edge passes over one filled level for every 20 anions, which in oxides usually puts it 0.2 to 0.7 eV under the highest, and with nitrogen can put it further. Its conduction edge passes over up to as many empty levels that are spread over fewer than ten atoms.", "run_times": ["r²SCAN and HSE06 on the channel's crystal in our DFT code (8 atoms): 52 s on 16 vCPUs (AMD EPYC).", "melt, quench and vibrations of the glass with PET-MAD, 6 runs (110 atoms): 899 to 1,088 s each on 4 vCPUs (Intel Xeon).", "r²SCAN relaxation of the glass in our DFT code, 6 runs (110 atoms): 247 to 1,365 s each on 16 vCPUs (AMD EPYC, Intel Xeon).", "levels of the glass in our DFT code, once with HSE06 and twice with dielectric-dependent PBE0, 6 runs (110 atoms): 320 to 625 s each on 16 vCPUs (AMD EPYC, Intel Xeon).", "melt and quench of the insulator on the channel with PET-MAD, 10 runs (265 atoms): 1,028 to 1,504 s each on 16 vCPUs (AMD EPYC).", "r²SCAN relaxation of the stack in our DFT code, 10 runs (265 atoms): 371 to 854 s each on 16 vCPUs (AMD EPYC, Intel Xeon)."]}